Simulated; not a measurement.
{"formula": "Ag2InSnSe4", "space_group": "Pmn2_1", "property": "Mössbauer parameters", "of": {"nucleus": "119Sn"}, "method": {"name": "r²SCAN+rVV10", "program": "dft", "known_error": "In our tests its isomer shifts missed 27 measured ones by 0.12 mm/s on average, and its splittings were typically a quarter off, and too large for tin(II)."}, "notes": ["The parameters are for atoms at rest. Velocities are for the γ ray of 23.87 keV. The splitting has the sign of eQVzz, for the excited level's tabulated quadrupole moment Q of −132 mb (Stone, IAEA, INDC(NDS)-0833, 2021).", "The isomer shift is against CaSnO₃ or SnO₂, from the density at the nucleus by a straight line that is fitted to the measured shifts of 27 sites. How well it ranks similar crystals hasn't been tested.", "Spin–orbit coupling is left out, which can move the gradients at and beside In and Sn. In our tests it moved some heavy elements' by next to nothing, and Bi's in Bi₂Se₃ by over half."], "structure": {"cell": {"a": 9.107, "b": 7.207, "c": 6.85}, "sites": [["Ag", "4b", 0.2514, 0.1882, 0], ["In", "2a", 0, 0.6612, 0.0039], ["Sn", "2a", 0, 0.3101, 0.5178], ["Se", "2a", 0, 0.3208, 0.1295], ["Se", "2a", 0, 0.663, 0.6203], ["Se", "4b", 0.236, 0.8326, 0.1157]], "relaxed_in": "r²SCAN+rVV10", "starting_structure": "a calculated one from the Alexandria database"}, "values": {"sites": {"Sn": {"isomer_shift_mm_per_s": 2.6, "quadrupole_splitting_mm_per_s": -0.18, "Vzz_1e21_V_per_m2": 2.2, "asymmetry": 0.04, "Vzz_axis": "at 62° to its shortest bond (to Se)"}}}, "ground_state": {"method": "r²SCAN+rVV10", "program": "dft", "energy_above_hull_meV_per_atom": 89, "magnetic_order": "none"}, "notes_on_the_results": {"notes": ["By Löwdin's projections, Sn's valence shell holds 1.56 s and 1.90 p electrons, of which the p orbital along the axis of Vzz holds 0.61 electrons, and the two across it 0.64 each on average. These counts move charge from anions to cations, so they compare only between sites with like neighbours, and to about 0.03 electron. In our tests an imbalance of under 0.2 electron followed the gradient poorly. In a few test crystals an s electron was worth about +3.6 mm/s of shift, and a p electron −0.4."]}, "run_times": {"this_property": ["r²SCAN+rVV10 single point with electric field gradients, 2 runs (16 atoms): 37 s (200 k-points) and 59 s (420 k-points) on 16 vCPUs (AMD EPYC).", "r²SCAN+rVV10 single point (16 atoms, 200 k-points): 43 s on 16 vCPUs (AMD EPYC).", "Together these used 37 vCPU-minutes."]}}